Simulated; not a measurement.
{"formula": "HfZrTa2Sn2", "space_group": "I4mm", "property": "Mössbauer parameters", "of": {"nucleus": "119Sn"}, "method": {"name": "r²SCAN", "program": "dft", "known_error": "In our tests its isomer shifts missed 27 measured ones by 0.12 mm/s on average, and its splittings were typically a quarter off, and too large for tin(II)."}, "notes": ["The parameters are for atoms at rest. Velocities are for the γ ray of 23.87 keV. The splitting has the sign of eQVzz, for the excited level's tabulated quadrupole moment Q of −132 mb (Stone, IAEA, INDC(NDS)-0833, 2021). A site's number counts its element's sites in the structure's order.", "The isomer shift is against CaSnO₃ or SnO₂, from the density at the nucleus by a straight line that is fitted to the measured shifts of 27 sites. How well it ranks similar crystals hasn't been tested.", "Spin–orbit coupling is left out, which can move the gradients at and beside Hf, Ta and Sn. In our tests it moved some heavy elements' by next to nothing, and Bi's in Bi₂Se₃ by over half."], "values": {"sites": {"Sn1": {"isomer_shift_mm_per_s": 1.57, "quadrupole_splitting_mm_per_s": 0.31, "Vzz_1e21_V_per_m2": -3.73, "asymmetry": 0, "Vzz_axis": "along c (towards a neighbouring Zr)"}, "Sn2": {"isomer_shift_mm_per_s": 1.61, "quadrupole_splitting_mm_per_s": 0.18, "Vzz_1e21_V_per_m2": -2.15, "asymmetry": 0, "Vzz_axis": "along c (towards a neighbouring Hf)"}}, "mean_isomer_shift_mm_per_s": 1.59}, "structure": {"cell": {"a": 4.052, "c": 15.323}, "sites": [["Hf", "2a", 0, 0, 0], ["Zr", "2a", 0, 0, 0.3396], ["Ta", "4b", 0, 0.5, 0.1685], ["Sn", "2a", 0, 0, 0.5308], ["Sn", "2a", 0, 0, 0.8072]], "relaxed_in": "r²SCAN", "starting_structure": "a calculated one from the Open Quantum Materials Database"}, "ground_state": {"method": "r²SCAN", "program": "dft", "energy_above_hull_meV_per_atom": 18, "magnetic_order": "none"}, "notes_on_the_results": {"notes": ["By Löwdin's projections, Sn1's valence shell holds 1.27 s and 3.18 p electrons, of which the p orbital along the axis of Vzz holds 1.10 electrons, and the two across it 1.04 each on average; Sn2's valence shell holds 1.29 s and 3.18 p electrons, of which the p orbital along the axis of Vzz holds 1.12 electrons, and the two across it 1.03 each on average. These counts move charge from anions to cations, so they compare only between sites with like neighbours, and to about 0.03 electron. In our tests an imbalance of under 0.2 electron followed the gradient poorly. In a few test crystals an s electron was worth about +3.6 mm/s of shift, and a p electron −0.4."]}, "run_times": {"this_property": ["r²SCAN single point with electric field gradients (6 atoms, 3,087 k-points): 19 s on 16 vCPUs (AMD EPYC).", "r²SCAN single point with electric field gradients (6 atoms, 1,728 k-points): 41 s on 4 vCPUs (AMD EPYC).", "r²SCAN single point (6 atoms, 800 k-points): 30 s on 4 vCPUs (AMD EPYC).", "Together these used 9.8 vCPU-minutes."]}}